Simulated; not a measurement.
{"formula": "La6Co2Ru", "space_group": "C2/m", "property": "electric field gradients and quadrupole couplings", "method": {"name": "r²SCAN", "program": "dft", "known_error": "In our tests on 74 crystals, 83 quadrupole couplings of various elements lay typically 10% from the measured ones, and within 25% four times in five, though small ones can be far off."}, "notes": ["The gradients are for atoms at rest. Vzz is the tensor's principal value of largest size. A coupling is the size of eQVzz/h, for the isotope's tabulated quadrupole moment Q (Stone, IAEA, INDC(NDS)-0833, 2021). A site's number counts its element's sites in the structure's order.", "At La1, La2, La3 and Ru, a coarser mesh of k-points may change the gradient by up to a quarter, or by 0.04 × 10²¹ V/m² where it is small.", "The remaining notes are on the crystal's structure and ground state.", "r²SCAN puts the magnetic metals Cr, Fe and Co too low in energy beside many of their compounds, so one that has been made can seem unstable, most of all where that element is among its competing phases."], "caution": "Some of these results are doubtful; see the notes after them.", "structure": {"cell": {"a": 13.879, "b": 3.97, "c": 9.547, "beta": 84.99}, "sites": [["La", "4i", 0.0767, 0, 0.7147], ["La", "4i", 0.3269, 0, 0.6159], ["La", "4i", 0.3606, 0, 0.9755], ["Co", "4i", 0.2829, 0, 0.2986], ["Ru", "2a", 0, 0, 0]], "relaxed_in": "r²SCAN", "starting_structure": "a calculated one from the Alexandria database"}, "values": {"sites": {"La1": {"Vzz_1e21_V_per_m2": 2.24, "asymmetry": 0.94, "isotope": "139La", "quadrupole_coupling_size_MHz": 11.1, "highest_NQR_line_MHz": 2.16}, "La2": {"Vzz_1e21_V_per_m2": -6.94, "asymmetry": 0.03, "isotope": "139La", "quadrupole_coupling_size_MHz": 34.6, "highest_NQR_line_MHz": 7.4}, "La3": {"Vzz_1e21_V_per_m2": -2.75, "asymmetry": 0.7, "isotope": "139La", "quadrupole_coupling_size_MHz": 13.7, "highest_NQR_line_MHz": 2.79}, "Co": {"Vzz_1e21_V_per_m2": -9.1, "asymmetry": 0.34, "Vzz_axis": "at 84° to its shortest bond (to La)", "isotope": "59Co", "quadrupole_coupling_size_MHz": 92.4, "highest_NQR_line_MHz": 19.6}, "Ru": {"Vzz_1e21_V_per_m2": -4.6, "asymmetry": 0.28, "isotope": "101Ru", "quadrupole_coupling_size_MHz": 51.2, "highest_NQR_line_MHz": 15.1}}}, "ground_state": {"method": "r²SCAN", "program": "dft", "energy_above_hull_meV_per_atom": 119, "magnetic_order": "none"}, "notes_on_the_results": {"notes": ["By Löwdin's projections, Co's d orbitals hold 8.00 electrons, and dxy + dx²−y² − (dxz + dyz)/2 − dz² is +0.01, with z along the axis of Vzz. These counts move charge from anions to cations, so they compare only between sites with like neighbours, and to about 0.03 electron. A positive imbalance makes Vzz more positive, but uneven p orbitals, which aren't counted, often outweigh it.", "Where the asymmetry is near 1, Vzz's sign and axis say little.", "The remaining notes are on the crystal's structure and ground state.", "The crystal's relaxation moved far from the starting structure."]}, "run_times": {"this_property": ["r²SCAN single point with electric field gradients, 2 runs (9 atoms): 34 s (800 k-points) and 50 s (1,764 k-points) on 16 vCPUs.", "r²SCAN single point (9 atoms, 400 k-points): 22 s on 16 vCPUs (AMD EPYC).", "Together these used 28 vCPU-minutes."]}}